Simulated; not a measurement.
{"formula": "CaIrO3", "space_group": "Cmcm", "property": "relaxed structure and ground state", "method": {"name": "AM05", "program": "VASP 6.6.1", "in_general": "The crystal is relaxed with density functional theory in VASP, a plane-wave PAW code, using AM05, a GGA functional, with spin. DFT starts from a learned potential's guess (PET-MAD or PET-OMat) where that lies near the starting structure, and from the starting structure too where the guess goes far. A few collinear magnetic orders are tried wherever a moment survives, and the relaxation keeps the starting symmetry unless such an order lowers it. All this is at 0 K, for perfectly ordered crystals, without zero-point energy, spin–orbit coupling, a Hubbard U or long-range dispersion forces. VASP gives the energies, forces and stresses, and our own optimiser moves the atoms and the cell, with the stress corrected for the finite cutoff.", "caveats": ["The ground state's runs didn't search the filling of the open d or f shell, so a state of lower energy, perhaps with a gap, may have been missed."]}, "values": {"volume_Å3_per_atom": 11.15, "density_g_per_cm3": 8.35, "band_gap_eV": 0.0, "magnetic_order": "ferromagnetic", "net_spin_moment_μB_per_formula_unit": 0.3, "largest_atomic_spin_moment_μB": 0.12}, "structure": {"cell": {"a": 3.173, "b": 9.693, "c": 7.251}, "sites": [["Ca", "4c", 0, 0.2482, 0.25], ["Ir", "4a", 0, 0, 0], ["O", "4c", 0, 0.9237, 0.25], ["O", "8f", 0, 0.3744, 0.5489]], "relaxed_in": "AM05", "starting_structure": "a measured one from the Crystallography Open Database", "before_relaxation": {"space_group": "Cmcm", "cell": {"a": 3.136, "b": 9.884, "c": 7.299}, "sites": [["Ca", "4c", 0, 0.2504, 0.25], ["Ir", "4a", 0, 0, 0], ["O", "4c", 0, 0.925, 0.25], ["O", "8f", 0, 0.3728, 0.5504]]}}, "measured": ["Measured at 293 K: a = 3.136 Å, b = 9.884 Å and c = 7.299 Å (Martin et al., American Mineralogist, 2007; COD 9010357). The relaxed volume is 1.4% smaller. In the measured cell, the relaxed fractional coordinates put every atom within 0.03 Å of its measured place."], "notes_on_the_results": {"notes": ["Relaxed CaIrO₃: space group Cmcm, 10 atoms in the primitive cell, 11.15 Å³ per atom, 8.35 g/cm³", "Neighbours: Ca has 8 O (2 at 2.33, 4 at 2.46 and 2 at 2.49 Å) [1 more O at 3.15 Å]. Ir has 6 O (2 at 1.96 and 4 at 2.03 Å) [IrO₆ octahedron, angles 77 to 103°]. O1 has 2 Ir at 1.96 Å (136° apart) and 2 Ca at 2.33 Å. O2 has 2 Ir at 2.03 Å (103° apart) and 3 Ca (2 at 2.46 and 1 at 2.49 Å). The shortest Ca–Ir distance is 3.01 Å, Ca–Ca 3.17 Å and Ir–Ir 3.17 Å.", "Elemental O couldn't be calculated in AM05, so there is no formation energy.", "Magnetism: undecided, since the lowest states are too close to rank with confidence. The results here are for one of them, which is ferromagnetic, with a net moment of 0.30 μB per formula unit (μ₀M = 0.062 T). The moments within atomic spheres, whose radii are about 0.4 of each atom's shortest bond and so grow with it, are Ir 0.12, O1 0.03, O2 0.04 μB.", "No state is clearly lower than this one, of those found from ten collinear starts. On the structure relaxed from parallel spins, rougher runs with fewer k-points give the states these energies in meV per Ir, by the share of Ir–Ir pairs that are opposed: half at 3.62 Å and all at 5.10 Å, −1.9; parallel, 0; half at 3.62 Å and none at 5.10 Å (0.2 μB on Ir), +0.8; none at 3.62 Å and all at 5.10 Å, +1.0. With the full k-points, and relaxed only where that promised a gain, the best other state lies 1.5 meV per Ir lower. That is within these runs' error, and here parallel spins are shown. The list leaves out further states, from +2.4 up.", "Band gap (AM05): none, so it is a metal. The density of states at the Fermi level, averaged over about 0.1 eV, is 0.69 per eV per atom. Its spin polarisation is 10%, in favour of the minority spin."]}, "run_times": {"this_calculation": ["VASP, AM05 single point, 11 runs (10 atoms): from 22 s (144 k-points, light settings) to 4.5 min (432 k-points, spin-polarised) on 16 vCPUs (AMD EPYC), summing to 17 min.", "VASP, AM05 single point, 8 runs (20 atoms, spin-polarised): from 89 s (64 k-points, light settings) to 2.7 min (216 k-points) on 32 vCPUs, summing to 16 min.", "The learned potential PET-OMat, finite-difference Hessian to precondition DFT's relaxation, 3 runs (10 atoms): 10 s each on 4 vCPUs (Intel Xeon), summing to 30 s.", "VASP, AM05 relaxation, 3 runs (10 atoms): from 3.6 min (432 k-points, 4 steps) to 4.8 min (432 k-points, spin-polarised, 3 steps) on 16 vCPUs (AMD EPYC), summing to 13 min.", "VASP, AM05 single point with band energies (10 atoms, 432 k-points, bands at 187 k-points, spin-polarised): 4.2 min on 16 vCPUs (AMD EPYC).", "Together these used 18 vCPU-hours."]}}